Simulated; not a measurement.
{"material": "YGaO₃/NaTaO₃ on SrTiO₃(001)", "family": "junctions of perovskite oxides", "design": {"substrate": "SrTiO3", "face": "001", "first": "YGaO3", "second": "NaTaO3"}, "junction": "YGaO₃/NaTaO₃ on SrTiO₃(001)", "structure": "perovskite", "substrate": "SrTiO₃", "face": "(001)", "method": {"program": "dft", "version": "0.2.0 for most permittivities and relaxations of superlattices", "settings": "PAW at 520 eV. Each layer is relaxed in r²SCAN as a strained bulk crystal. Its band edges are those of a dielectric-dependent hybrid, which is PBE0 with its share of exact exchange set once to the inverse of the layer's electronic permittivity in r²SCAN. r²SCAN adds the shifts from a finer k-mesh and from spin–orbit coupling. The potentials at the atoms of an r²SCAN superlattice line up the two layers, whose middles are held while the interfaces relax, and the barriers are the mean of its two interfaces'."}, "check_against_measurements": {"summary": "The barrier for holes was compared with five measured junctions (Schafranek et al., 2011; Treske et al., 2015; Baniecki et al., 2017; Kim et al., 2019; Hoffmann et al., 2026), which are too few for a verdict. Two of the five are photoemission values that their authors think 0.3 and 0.4 eV too small, and two more junctions were left out since laboratories disagree. Its mean error was 0.58 eV in a value, more than the measured values' mean size of 0.34 eV, and 0.43 eV in a change between two junctions, which beats predicting no change (0.73 eV) only through one of the five. Two barriers calculated as 1.1 eV were measured as 0.16 and 0.30 eV, and one calculated as −0.54 eV as 0.15 eV. HSE06, which hadn't been chosen beforehand, did better on the same five, with 0.37 eV in a value and 0.16 eV in a change. The barrier for electrons did worse than predicting no change, with a mean error of 1.2 eV on six junctions, whose values were derived from valence offsets and gaps, or from tunnelling fits that their authors call underestimates (Kim et al., 2017 and 2019; Cho et al., 2021). Alloys and the gaps are unchecked.", "properties": {"barrier for holes": {"bar": "missed, with too few cases, an error in a change of 0.43 eV, against a bar of 0.35 and 0.73 for predicting no change, and an error in a value of 0.58 eV, against a bar of 0.17", "least_change_taken_as_resolved": "0.75 eV"}}, "failed": {"barrier for electrons": "an error in a change of 0.83 eV, against a bar of 0.13 and 0.27 for predicting no change"}}, "warnings": "An alloy is one small ordered cell, the interfaces are undoped, and the atoms don't vibrate. Whether a layer could be grown, or would relax its strain, separate or take another structure, is untested. Each bulk layer keeps a centre of inversion, so a ferroelectric is calculated unpolarised. The superlattice's free planes can polarise. In five junctions with a titanate, barring their moves in the plane changed the r²SCAN line-up by up to 0.05 eV. Relaxed in the DFT code's r²SCAN, eleven alloys' lattice constants lay from 0.1% below to 0.8% above the interpolated ones, so an alloy's strains can be out by that much. Two B cations in equal amounts are in rock-salt order, whose gap may be far from a random alloy's. The layers share an AO plane at one interface and a BO₂ plane at the other, and the barriers are the mean of the two. Those planes leave no charge even where the cations' valences differ, so any electron gas is left out.", "definitions": "The barrier for electrons is the second layer's conduction edge less the first's, and that for holes is the first's valence edge less the second's. Of the four methods, the last is the result, and the only one that the check against measurements speaks of. The substrate only sets the lattice in the plane. Strain is positive under tension, against a lattice that in an alloy is interpolated linearly between calculated ones.", "barriers_from_the_first_layer_into_the_second_eV": {"r²SCAN": {"electrons": -1.647, "holes": 0.417}, "HSE06": {"electrons": -1.588, "holes": 0.341}, "dielectric-dependent hybrid": {"electrons": -1.625, "holes": 0.202}, "that hybrid with spin–orbit coupling": {"electrons": -1.732, "holes": 0.211}}, "calculated_alignment": "staggered (type II)", "layers": [{"material": "YGaO₃", "is_an_ordered_model_of_an_alloy": false, "strains_along_the_cell_vectors_in_the_plane_percent": [2.79, 2.79], "principal_strains_in_the_plane_percent": [2.79, 2.79], "strain_along_the_growth_percent": -2.71, "mean_bonds_A": {"Ga–O": 2.007}, "mean_B_O_B_angles_degrees": {"in the plane": 147.4, "across the plane": 142.8}, "electronic_permittivity_r2scan": 4.25, "share_of_exact_exchange": 0.235, "orbitals_of_the_edges_r2scan": {"valence": {"O 2p": 0.991}, "conduction": {"O 2s": 0.285, "O 2p": 0.134, "Ga 4s": 0.408, "Y 4s": 0.01, "Y 5s": 0.159}}, "gap_eV": {"r²SCAN": 4.395, "HSE06": 5.394, "dielectric-dependent hybrid": 5.975, "that hybrid with spin–orbit coupling": 5.972}, "structure_before_relaxing_A": {"symbols": ["O", "O", "O", "O", "O", "O", "O", "O", "O", "O", "O", "O", "Ga", "Ga", "Ga", "Ga", "Y", "Y", "Y", "Y"], "cell": [[5.524, 0.0, 0.0], [0.0, 5.524, 0.0], [0.0, 0.0, 7.475496]], "positions": [[1.2429, 1.5191, -0.186887], [4.0049, 1.2429, 0.186887], [1.5191, 4.2811, -0.186887], [4.2811, 4.0049, 0.186887], [0.276201, 0.0, 1.868874], [2.485799, 2.762, 1.868874], [1.2429, 1.5191, 3.924635], [4.0049, 1.2429, 3.550861], [1.5191, 4.2811, 3.924635], [4.2811, 4.0049, 3.550861], [-0.276201, 0.0, 5.606622], [3.038201, 2.762, 5.606622], [0.0, 0.0, 0.0], [2.762, 2.762, 0.0], [0.0, 0.0, 3.737748], [2.762, 2.762, 3.737748], [2.762, 0.0, 1.868874], [0.0, 2.762, 1.868874], [2.762, 0.0, 5.606622], [0.0, 2.762, 5.606622]]}, "structure_after_relaxing_A": {"symbols": ["O", "O", "O", "O", "O", "O", "O", "O", "O", "O", "O", "O", "Ga", "Ga", "Ga", "Ga", "Y", "Y", "Y", "Y"], "cell": [[5.524, 0.0, 0.0], [0.0, 5.524, 0.0], [0.0, 0.0, 7.393982]], "positions": [[1.089093, 1.674422, 7.000452], [3.851093, 1.087578, 0.39353], [1.672907, 4.436422, 7.000452], [4.434907, 3.849578, 0.39353], [0.587267, 0.203943, 1.848495], [2.174733, 2.965943, 1.848495], [1.089093, 1.674422, 4.090521], [3.851093, 1.087578, 3.303461], [1.672907, 4.436422, 4.090521], [4.434907, 3.849578, 3.303461], [4.936733, -0.203943, 5.545486], [3.349267, 2.558057, 5.545486], [0.0, -0.0, -0.0], [2.762, 2.762, -0.0], [0.0, 0.0, 3.696991], [2.762, 2.762, 3.696991], [2.822141, -0.336663, 1.848495], [-0.060141, 2.425337, 1.848495], [2.701859, 0.336663, 5.545486], [0.060141, 3.098663, 5.545486]]}}, {"material": "NaTaO₃", "is_an_ordered_model_of_an_alloy": false, "strains_along_the_cell_vectors_in_the_plane_percent": [0.62, 0.62], "principal_strains_in_the_plane_percent": [0.62, 0.62], "strain_along_the_growth_percent": -0.06, "mean_bonds_A": {"Ta–O": 1.984}, "mean_B_O_B_angles_degrees": {"in the plane": 158.7, "across the plane": 157.6}, "electronic_permittivity_r2scan": 4.75, "share_of_exact_exchange": 0.211, "orbitals_of_the_edges_r2scan": {"valence": {"O 2p": 0.993}, "conduction": {"O 2p": 0.014, "Ta 5d": 0.986}}, "gap_eV": {"r²SCAN": 3.165, "HSE06": 4.148, "dielectric-dependent hybrid": 4.553, "that hybrid with spin–orbit coupling": 4.452}, "structure_before_relaxing_A": {"symbols": ["O", "O", "O", "O", "O", "O", "O", "O", "O", "O", "O", "O", "Ta", "Ta", "Ta", "Ta", "Na", "Na", "Na", "Na"], "cell": [[5.524, 0.0, 0.0], [0.0, 5.524, 0.0], [0.0, 0.0, 7.736289]], "positions": [[1.2429, 1.5191, -0.193383], [4.0049, 1.2429, 0.193383], [1.5191, 4.2811, -0.193383], [4.2811, 4.0049, 0.193383], [0.276234, 0.0, 1.934072], [2.485766, 2.762, 1.934072], [1.2429, 1.5191, 4.061527], [4.0049, 1.2429, 3.674761], [1.5191, 4.2811, 4.061527], [4.2811, 4.0049, 3.674761], [-0.276234, 0.0, 5.802216], [3.038234, 2.762, 5.802216], [0.0, 0.0, 0.0], [2.762, 2.762, 0.0], [0.0, 0.0, 3.868144], [2.762, 2.762, 3.868144], [2.762, 0.0, 1.934072], [0.0, 2.762, 1.934072], [2.762, 0.0, 5.802216], [0.0, 2.762, 5.802216]]}, "structure_after_relaxing_A": {"symbols": ["O", "O", "O", "O", "O", "O", "O", "O", "O", "O", "O", "O", "Ta", "Ta", "Ta", "Ta", "Na", "Na", "Na", "Na"], "cell": [[5.524, 0.0, 0.0], [0.0, 5.524, 0.0], [0.0, 0.0, 7.760217]], "positions": [[1.204579, 1.555827, 7.489258], [3.966579, 1.206173, 0.270959], [1.557421, 4.317827, 7.489258], [4.319421, 3.968173, 0.270959], [0.378922, 0.065236, 1.940054], [2.383078, 2.827236, 1.940054], [1.204579, 1.555827, 4.151068], [3.966579, 1.206173, 3.609149], [1.557421, 4.317827, 4.151068], [4.319421, 3.968173, 3.609149], [5.145078, -0.065236, 5.820163], [3.140922, 2.696764, 5.820163], [0.0, 0.0, 0.0], [2.762, 2.762, 0.0], [0.0, 0.0, 3.880108], [2.762, 2.762, 3.880108], [2.784828, -0.115817, 1.940054], [-0.022828, 2.646183, 1.940054], [2.739172, 0.115817, 5.820163], [0.022828, 2.877817, 5.820163]]}}], "superlattice": {"thicknesses_A": {"NaTaO₃": 21.3, "YGaO₃": 24.0}, "atoms_held": [1, 3, 6, 8, 11, 14, 17, 20, 23, 26, 29, 31, 34, 36, 39, 42, 45, 48, 51, 53, 56, 59, 63, 66, 70, 73, 76, 79, 82, 85, 89, 92, 95, 98, 102, 105, 108, 111, 115, 118], "structure_before_relaxing_A": {"symbols": ["O", "O", "O", "O", "O", "O", "O", "O", "O", "O", "O", "O", "O", "O", "O", "O", "O", "O", "O", "O", "O", "O", "O", "O", "O", "O", "O", "O", "O", "O", "O", "O", "O", "Ta", "Ta", "Ta", "Ta", "Ta", "Ta", "Ta", "Ta", "Ta", "Ta", "Ta", "Na", "Na", "Na", "Na", "Na", "Na", "Na", "Na", "Na", "Na", "Na", "O", "O", "O", "O", "O", "O", "O", "O", "O", "O", "O", "O", "O", "O", "O", "O", "O", "O", "O", "O", "O", "O", "O", "O", "O", "O", "O", "O", "O", "O", "O", "O", "O", "O", "O", "O", "O", "O", "O", "Ga", "Ga", "Ga", "Ga", "Ga", "Ga", "Ga", "Ga", "Ga", "Ga", "Ga", "Ga", "Ga", "Y", "Y", "Y", "Y", "Y", "Y", "Y", "Y", "Y", "Y", "Y", "Y", "Y"], "cell": [[5.524, 0.0, 0.0], [0.0, 5.524, 0.0], [0.0, 0.0, 45.371038]], "positions": [[1.204579, 1.555827, 45.100079], [1.204579, 1.555827, 7.489258], [1.204579, 1.555827, 15.249475], [3.966579, 1.206173, 8.031176], [3.966579, 1.206173, 15.791393], [1.557421, 4.317827, 45.100079], [1.557421, 4.317827, 7.489258], [1.557421, 4.317827, 15.249475], [4.319421, 3.968173, 8.031176], [4.319421, 3.968173, 15.791393], [0.378922, 0.065236, 1.940054], [0.378922, 0.065236, 9.700271], [0.378922, 0.065236, 17.460488], [2.383078, 2.827236, 1.940054], [2.383078, 2.827236, 9.700271], [2.383078, 2.827236, 17.460488], [1.204579, 1.555827, 4.151068], [1.204579, 1.555827, 11.911285], [1.204579, 1.555827, 19.671502], [3.966579, 1.206173, 3.609149], [3.966579, 1.206173, 11.369366], [3.966579, 1.206173, 19.129583], [1.557421, 4.317827, 4.151068], [1.557421, 4.317827, 11.911285], [1.557421, 4.317827, 19.671502], [4.319421, 3.968173, 3.609149], [4.319421, 3.968173, 11.369366], [4.319421, 3.968173, 19.129583], [5.145078, 5.458764, 5.820163], [5.145078, 5.458764, 13.58038], [3.140922, 2.696764, 5.820163], [3.140922, 2.696764, 13.58038], [3.140922, 2.696764, 21.340597], [0.0, 0.0, 0.0], [0.0, 0.0, 7.760217], [0.0, 0.0, 15.520434], [2.762, 2.762, 7.760217], [2.762, 2.762, 15.520434], [0.0, 0.0, 3.880108], [0.0, 0.0, 11.640325], [0.0, 0.0, 19.400542], [2.762, 2.762, 3.880108], [2.762, 2.762, 11.640325], [2.762, 2.762, 19.400542], [2.784828, 5.408183, 1.940054], [2.784828, 5.408183, 9.700271], [2.784828, 5.408183, 17.460488], [5.501172, 2.646183, 1.940054], [5.501172, 2.646183, 9.700271], [5.501172, 2.646183, 17.460488], [2.739172, 0.115817, 5.820163], [2.739172, 0.115817, 13.58038], [0.022828, 2.877817, 5.820163], [0.022828, 2.877817, 13.58038], [0.022828, 2.877817, 21.340597], [1.089093, 1.674422, 22.795562], [1.089093, 1.674422, 30.189544], [1.089093, 1.674422, 37.583526], [3.851093, 1.087578, 23.582622], [3.851093, 1.087578, 30.976604], [3.851093, 1.087578, 38.370586], [3.851093, 1.087578, 0.39353], [1.672907, 4.436422, 22.795562], [1.672907, 4.436422, 30.189544], [1.672907, 4.436422, 37.583526], [4.434907, 3.849578, 23.582622], [4.434907, 3.849578, 30.976604], [4.434907, 3.849578, 38.370586], [4.434907, 3.849578, 0.39353], [0.587267, 0.203943, 25.037587], [0.587267, 0.203943, 32.431569], [0.587267, 0.203943, 39.825551], [2.174733, 2.965943, 25.037587], [2.174733, 2.965943, 32.431569], [2.174733, 2.965943, 39.825551], [1.089093, 1.674422, 27.279613], [1.089093, 1.674422, 34.673595], [1.089093, 1.674422, 42.067577], [3.851093, 1.087578, 26.492553], [3.851093, 1.087578, 33.886535], [3.851093, 1.087578, 41.280517], [1.672907, 4.436422, 27.279613], [1.672907, 4.436422, 34.673595], [1.672907, 4.436422, 42.067577], [4.434907, 3.849578, 26.492553], [4.434907, 3.849578, 33.886535], [4.434907, 3.849578, 41.280517], [4.936733, 5.320057, 21.340596], [4.936733, 5.320057, 28.734578], [4.936733, 5.320057, 36.12856], [4.936733, 5.320057, 43.522542], [3.349267, 2.558057, 28.734578], [3.349267, 2.558057, 36.12856], [3.349267, 2.558057, 43.522542], [0.0, 0.0, 23.189092], [0.0, 0.0, 30.583074], [0.0, 0.0, 37.977056], [2.762, 2.762, 23.189092], [2.762, 2.762, 30.583074], [2.762, 2.762, 37.977056], [2.762, 2.762, 0.0], [0.0, 0.0, 26.886083], [0.0, 0.0, 34.280065], [0.0, 0.0, 41.674047], [2.762, 2.762, 26.886083], [2.762, 2.762, 34.280065], [2.762, 2.762, 41.674047], [2.822141, 5.187337, 25.037587], [2.822141, 5.187337, 32.431569], [2.822141, 5.187337, 39.825551], [5.463859, 2.425337, 25.037587], [5.463859, 2.425337, 32.431569], [5.463859, 2.425337, 39.825551], [2.701859, 0.336663, 21.340596], [2.701859, 0.336663, 28.734578], [2.701859, 0.336663, 36.12856], [2.701859, 0.336663, 43.522542], [0.060141, 3.098663, 28.734578], [0.060141, 3.098663, 36.12856], [0.060141, 3.098663, 43.522542]]}, "structure_after_relaxing_A": {"symbols": ["O", "O", "O", "O", "O", "O", "O", "O", "O", "O", "O", "O", "O", "O", "O", "O", "O", "O", "O", "O", "O", "O", "O", "O", "O", "O", "O", "O", "O", "O", "O", "O", "O", "Ta", "Ta", "Ta", "Ta", "Ta", "Ta", "Ta", "Ta", "Ta", "Ta", "Ta", "Na", "Na", "Na", "Na", "Na", "Na", "Na", "Na", "Na", "Na", "Na", "O", "O", "O", "O", "O", "O", "O", "O", "O", "O", "O", "O", "O", "O", "O", "O", "O", "O", "O", "O", "O", "O", "O", "O", "O", "O", "O", "O", "O", "O", "O", "O", "O", "O", "O", "O", "O", "O", "O", "Ga", "Ga", "Ga", "Ga", "Ga", "Ga", "Ga", "Ga", "Ga", "Ga", "Ga", "Ga", "Ga", "Y", "Y", "Y", "Y", "Y", "Y", "Y", "Y", "Y", "Y", "Y", "Y", "Y"], "cell": [[5.524, 0.0, 0.0], [0.0, 5.524, 0.0], [0.0, 0.0, 45.371038]], "positions": [[1.118848, 1.523218, 44.939471], [1.204579, 1.555827, 7.489258], [1.207035, 1.564118, 15.244968], [3.966579, 1.206173, 8.031176], [3.979392, 1.228097, 15.798544], [1.575483, 4.335088, 44.944881], [1.557421, 4.317827, 7.489258], [1.557834, 4.325634, 15.248521], [4.319421, 3.968173, 8.031176], [4.310182, 3.987254, 15.791415], [0.413076, 0.108248, 1.963757], [0.378922, 0.065236, 9.700271], [0.401118, 0.076303, 17.454571], [2.386673, 2.85549, 1.939327], [2.383078, 2.827236, 9.700271], [2.359996, 2.833145, 17.461176], [1.195665, 1.574139, 4.160245], [1.204579, 1.555827, 11.911285], [1.255993, 1.520151, 19.726323], [3.973914, 1.220253, 3.617958], [3.966579, 1.206173, 11.369366], [3.941354, 1.14646, 19.111445], [1.555079, 4.343068, 4.156861], [1.557421, 4.317827, 11.911285], [1.687437, 4.406409, 19.755557], [4.325552, 3.992885, 3.619551], [4.319421, 3.968173, 11.369366], [4.412256, 3.905692, 19.041654], [5.128345, 5.468624, 5.833103], [5.145078, 5.458764, 13.58038], [3.126294, 2.707188, 5.822712], [3.140922, 2.696764, 13.58038], [3.227657, 2.619768, 21.258745], [-0.07935, 0.001023, 0.122322], [0.0, 0.0, 7.760217], [0.002236, -0.002732, 15.516609], [2.762, 2.762, 7.760217], [2.760367, 2.761941, 15.515659], [-0.00551, 0.00592, 3.928545], [0.0, 0.0, 11.640325], [-0.018261, 0.049463, 19.400333], [2.750748, 2.768556, 3.827813], [2.762, 2.762, 11.640325], [2.81758, 2.853053, 19.395918], [2.748833, 5.399885, 2.01496], [2.784828, 5.408183, 9.700271], [2.769774, 5.444774, 17.407289], [5.534876, 2.65355, 2.011238], [5.501172, 2.646183, 9.700271], [5.521993, 2.642098, 17.377657], [2.734608, 0.132276, 5.825716], [2.739172, 0.115817, 13.58038], [0.012649, 2.872861, 5.827213], [0.022828, 2.877817, 13.58038], [0.029683, 2.971579, 21.483651], [1.218415, 1.555933, 22.802599], [1.089093, 1.674422, 30.189544], [1.085399, 1.673736, 37.588878], [3.89439, 1.096004, 23.50687], [3.851093, 1.087578, 30.976604], [3.85127, 1.083445, 38.37413], [3.837629, 1.026012, 0.260832], [1.729894, 4.446075, 22.864008], [1.672907, 4.436422, 30.189544], [1.674149, 4.434571, 37.58828], [4.382066, 3.896361, 23.614559], [4.434907, 3.849578, 30.976604], [4.43143, 3.846308, 38.374487], [4.497942, 3.809958, 0.261853], [0.580865, 0.190538, 25.049095], [0.587267, 0.203943, 32.431569], [0.584799, 0.191567, 39.816398], [2.168897, 2.952834, 25.051721], [2.174733, 2.965943, 32.431569], [2.175478, 2.954411, 39.827302], [1.104458, 1.660138, 27.291467], [1.089093, 1.674422, 34.673595], [1.094631, 1.64076, 42.064185], [3.865501, 1.091504, 26.47215], [3.851093, 1.087578, 33.886535], [3.847644, 1.069062, 41.288176], [1.684811, 4.431199, 27.284262], [1.672907, 4.436422, 34.673595], [1.666142, 4.416638, 42.060022], [4.45096, 3.831516, 26.499532], [4.434907, 3.849578, 33.886535], [4.442493, 3.822579, 41.286051], [5.012348, 5.388346, 21.264357], [4.936446, 5.318702, 28.733736], [4.936733, 5.320057, 36.12856], [4.950302, 5.314337, 43.493843], [3.355293, 2.551943, 28.737857], [3.349267, 2.558057, 36.12856], [3.320607, 2.558237, 43.538782], [0.041609, -0.070097, 23.19301], [0.0, 0.0, 30.583074], [-0.002655, -0.00458, 37.969386], [2.734832, 2.773435, 23.198469], [2.762, 2.762, 30.583074], [2.761358, 2.758112, 37.974667], [2.802998, 2.81922, 0.078532], [0.006297, -0.004401, 26.885103], [0.0, 0.0, 34.280065], [-0.001768, -0.029786, 41.647973], [2.767504, 2.758348, 26.887992], [2.762, 2.762, 34.280065], [2.76038, 2.749248, 41.679467], [2.831566, 5.186792, 25.035018], [2.822141, 5.187337, 32.431569], [2.817629, 5.177208, 39.820787], [5.456444, 2.415666, 25.003023], [5.463859, 2.425337, 32.431569], [5.464095, 2.413118, 39.814816], [2.710536, 0.336806, 21.512372], [2.699358, 0.335008, 28.732522], [2.701859, 0.336663, 36.12856], [2.676861, 0.3285, 43.523616], [0.062645, 3.094663, 28.719972], [0.060141, 3.098663, 36.12856], [0.056171, 3.047309, 43.512025]]}}, "run_times": ["r²SCAN relaxation of a strained layer in the DFT code, 4 runs (20 atoms): 19 to 55 s each on 16 vCPUs (AMD EPYC).", "r²SCAN bands and permittivity of a strained layer in the DFT code, 2 runs (20 atoms): 45 to 62 s each on 16 vCPUs (AMD EPYC).", "r²SCAN, HSE06, dielectric-dependent hybrid and spin–orbit levels of a strained layer in the DFT code, 2 runs (20 atoms): 82 to 133 s each on 16 vCPUs (AMD EPYC).", "r²SCAN relaxation of the superlattice (120 atoms): 234 s on 16 vCPUs (AMD EPYC)."]}